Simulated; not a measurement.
{"formula": "NiSb2F8", "space_group": "C2/c", "property": "surface energy and band edges", "of": {"face": "(0 0 1)", "termination": "F, with F at 0.10 Å, F at 0.20 Å and Sb at 0.43 Å beneath it as cut"}, "method": {"name": "r²SCAN+U (U = 2.4 eV on Ni) on a slab", "program": "dft"}, "notes": ["The cut breaks 4.3 Sb–F (1.99 Å) bonds per nm², for the two new faces together.", "With a U, the d or f electrons at a face may have several states, and no other was sought.", "The slab is bare and stoichiometric. A learned potential (PET-OMat) chose its cut and starting positions, from which r²SCAN+U relaxed it.", "The values leave out spin–orbit coupling.", "The remaining notes are on the crystal's structure and ground state.", "In our tests on five chlorides and bromides, the gap in r²SCAN with a U was up to 1.5 eV too narrow. We have tested no fluoride, whose gap may be several eV too narrow.", "r²SCAN+U can choose the wrong magnetic order, or give one to a crystal that really has none."], "caution": "Some of these results are doubtful; see the notes after them.", "structure": {"cell": {"a": 11.448, "b": 8.098, "c": 9.569, "beta": 121.41}, "sites": [["Ni", "4e", 0, 0.1654, 0.25], ["Sb", "8f", 0.2243, 0.0486, 0.6448], ["F", "8f", 0.0856, 0.145, 0.1165], ["F", "8f", 0.1306, 0.3371, 0.3963], ["F", "8f", 0.1418, 0.0029, 0.9082], ["F", "8f", 0.1519, 0.3688, 0.7866]], "relaxed_in": "r²SCAN+U (U = 2.4 eV on Ni)", "starting_structure": "a calculated one from the Alexandria database", "slab": {"atoms": 44, "thickness_A": 16.3, "surface_cell": {"a": 7.01, "b": 7.01, "gamma": 109.5}}}, "values": {"surface_energy_J_per_m2": null, "ionisation_energy_eV": null, "electron_affinity_eV": null}, "ground_state": {"method": "r²SCAN+U", "program": "dft", "energy_above_hull_meV_per_atom": 62, "magnetic_order": "antiferromagnetic"}, "notes_on_the_results": {"notes": ["More than 3.5 Å below the face, neighbouring atoms move 0.5 Å against each other as the slab relaxes, so it may no longer be a piece of this crystal. So its figures are unreliable, and none is given as a value."], "on_the_method": {"known_error": "None applies, since it gives no value."}}, "run_times": {"this_property": ["The learned potential PET-OMat, first guess at the structure, which DFT may not use (22 atoms): 9 s on 4 vCPUs (AMD EPYC).", "The learned potential PET-OMat, screening and relaxations of candidate slabs, 4 runs: from 1.7 min (at most 96 atoms, 1 face) to 8.1 min (at most 96 atoms, 13 faces) on 16 vCPUs, summing to 19 min.", "r²SCAN+U relaxation in a fixed cell, 7 runs (spin-polarised, cell with vacuum): from 93 s (44 atoms, 6 k-points, 7 steps) to 3.6 min (66 atoms, 9 k-points, 7 steps) on 16 vCPUs, summing to 18 min.", "r²SCAN+U single point, 12 runs (spin-polarised): from 22 s (44 atoms, 4 k-points, cell with vacuum) to 2.7 min (66 atoms, 9 k-points, cell with vacuum) on 16 vCPUs, summing to 14 min.", "r²SCAN+U single point (22 atoms, 3×3×3 k-mesh, spin-polarised): 42 s on 4 vCPUs (Intel Xeon).", "r²SCAN+U single point with band energies, 3 runs (66 atoms, 9 k-points, spin-polarised, cell with vacuum): from 4.6 min to 7.5 min (both of those: bands at 17 k-points) on 16 vCPUs (Intel Xeon), summing to 17 min.", "r²SCAN+U single point with band energies, 2 runs (22 atoms, bands at 1 k-point, spin-polarised): 27 s (16 k-points) and 31 s (18 k-points) on 4 vCPUs (Intel Xeon).", "HSE06 single point with band energies (22 atoms, 16 k-points, bands at 3 k-points, spin-polarised): 95 s on 16 vCPUs (Intel Xeon).", "HSE06 single point, 3 runs (44 atoms, 4 k-points, spin-polarised, cell with vacuum): 2.4 to 2.7 min each on 16 vCPUs (Intel Xeon), summing to 7.6 min.", "Together these used 21 vCPU-hours.", "These runs were for 4 cuts of its faces together."]}}